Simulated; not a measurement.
{"formula": "PtAlCrO6", "space_group": "P4_2nm", "property": "lattice thermal conductivity", "of": {"temperature_K": 300}, "method": {"name": "the phonons' Boltzmann equation with three-phonon, four-phonon and isotope scattering but none by electrons or spins, and wave-like tunnelling between branches, on forces from r²SCAN", "program": "The DFT code, phono3py 4.13 and FourPhonon 1.3, with our own scripts for the force constants", "known_error": "In our test of r²SCAN near 300 K on 44 crystals that are bonded in three dimensions, it lay typically 13% above single crystals' measured values and 50% above polycrystals', and one in ten was off by a factor of 2. None of those was a metal or a magnet, or held hydrogen."}, "notes": ["The conductivity is a mean over directions, for the perfect lattice as it is at 0 K, whether or not that survives to this temperature.", "The force constants were fitted to the forces in 78 randomly displaced supercells, without the long-range forces of Born charges, which need a gap.", "The forces are those of the ferromagnetic state that was calculated, at 0 K. Heat that the spins carry is left out, and so is their scattering of phonons. That scattering would lower the lattice's part, above all where the spins are disordered.", "In r²SCAN the crystal has no gap, or one of under 0.1 eV. Heat that electrons carry, which is most of a good metal's, is left out, and so is their scattering of phonons. In our test, InAs, InSb and black phosphorus, whose calculated gaps are under 0.1 eV, came within 13% of their measured conductivities. Cu, TiC and θ-TaN came within 15% of the lattice's part in published calculations that have that scattering, but W was 4 times as high. Al was about 2 to 3.5 times as high as published even without it. TiN, HfN, TaC and NbC, which were checked for their high values, were 4 to 9 times as high as published lattice parts.", "The strongest bonds set the cubic forces' share, which says little of a loosely held atom.", "The carriers' medians are weighted by the heat that each mode carries, and that of the free path needn't be the product of the other two. These medians follow whichever modes still carry the heat, so more scattering can raise them.", "Branches are counted from the lowest at each wavevector.", "The phonons' mesh has 405 wavevectors, and a listed mode's share of the heat is that of all its equivalent wavevectors together. The modes nearest Γ also stand for the longer waves that the mesh misses, so their shares, and those of the lowest frequencies, depend on the mesh.", "Tunnelling between branches is in the conductivity, and is left out of the shares of the heat and of the medians.", "The grains' walls are taken to scatter every phonon. The values by axis within one grain include tunnelling.", "The crystal is taken as perfectly ordered, and any mixing of its elements on one kind of site, as in a solid solution, would usually lower the conductivity, and greatly if their masses differ widely.", "The heat capacity and the diffusivity too are the vibrations' alone.", "The supercells' electrons are smeared by 0.2 eV, which weakens any anomaly that comes from the Fermi surface.", "Wavevectors q are in the reciprocal axes of the conventional cell.", "The values leave out spin–orbit coupling.", "The remaining notes are on the crystal's structure and ground state.", "Without a U, r²SCAN can turn an insulating oxide or halide with moments into a metal.", "r²SCAN can give a metal moments that are too large, or that the real one lacks, and can choose the wrong order."], "values": {"conductivity_W_per_m_K": 31, "conductivity_by_axis_W_per_m_K": {"a": 28, "b": 28, "c": 38}, "isotopically_pure_conductivity_W_per_m_K": 32, "conductivity_in_100_nm_grains_W_per_m_K": 14, "conductivity_by_axis_within_one_100_nm_grain_W_per_m_K": {"a": 13, "b": 13, "c": 15}, "frequency_below_which_heat_is_carried_in_100_nm_grains_cm-1": {"50%": 120, "90%": 277}, "percent_of_heat_by_the_lowest_three_branches_in_100_nm_grains": 66, "lattice_thermal_diffusivity_mm2_per_s": 11, "isochoric_heat_capacity_MJ_per_m3_K": 2.96, "heat_carriers": {"median_free_path_nm": 130, "median_speed_km_per_s": 4.0, "median_lifetime_ps": 29, "percent_of_heat_capacity_that_carries_half_the_heat": 0.92}, "frequency_below_which_heat_is_carried_cm-1": {"50%": 84, "90%": 163}, "percent_of_heat_by_frequency_cm-1": {"0 to 50": 20, "50 to 100": 41, "100 to 150": 27, "150 to 200": 5, "200 to 250": 1, "250 to 300": 2, "over 300": 3}, "percent_of_heat_by_branch": {"1": 38, "2": 19, "3": 24, "4": 3, "5": 6, "6": 2, "7 to 54": 7}, "modes_that_carry_the_most_heat": [{"branch": 3, "at": "q = (0, 0, 1/5)", "equivalent_wavevectors": 2, "frequency_cm-1": 63, "speed_km_per_s": 8.2, "lifetime_ps": 140, "percent_of_heat": 5.7}, {"branch": 3, "at": "q = (1/9, 0, 1/5)", "equivalent_wavevectors": 8, "frequency_cm-1": 85, "speed_km_per_s": 7.3, "lifetime_ps": 42, "percent_of_heat": 5.3}, {"branch": 1, "at": "q = (1/9, 0, 0)", "equivalent_wavevectors": 4, "frequency_cm-1": 36, "speed_km_per_s": 4.3, "lifetime_ps": 170, "percent_of_heat": 4.7}, {"branch": 3, "at": "q = (1/9, 0, 0)", "equivalent_wavevectors": 4, "frequency_cm-1": 56, "speed_km_per_s": 6.5, "lifetime_ps": 63, "percent_of_heat": 3.9}, {"branch": 1, "at": "q = (1/9, 1/9, 1/5)", "equivalent_wavevectors": 8, "frequency_cm-1": 45, "speed_km_per_s": 3.8, "lifetime_ps": 110, "percent_of_heat": 3.4}, {"branch": 1, "at": "q = (1/9, 0, 1/5)", "equivalent_wavevectors": 8, "frequency_cm-1": 46, "speed_km_per_s": 4.0, "lifetime_ps": 84, "percent_of_heat": 3.2}, {"branch": 1, "at": "q = (2/9, 1/9, 1/5)", "equivalent_wavevectors": 16, "frequency_cm-1": 71, "speed_km_per_s": 4.5, "lifetime_ps": 35, "percent_of_heat": 2.5}, {"branch": 2, "at": "q = (0, 0, 1/5)", "equivalent_wavevectors": 2, "frequency_cm-1": 33, "speed_km_per_s": 4.4, "lifetime_ps": 210, "percent_of_heat": 2.5}], "heat_capacity_weighted_anharmonic_linewidth_percent_of_frequency": 0.69, "cubic_forces_at_classical_thermal_displacements_percent_of_harmonic": 12, "four_phonon_percent_of_heat_carrying_phonons_scattering": 2, "tunnelling_percent_of_conductivity": 1}, "structure": {"cell": {"a": 4.428, "c": 8.872}, "sites": [["Pt", "2a", 0, 0, 0], ["Al", "2a", 0, 0, 0.3329], ["Cr", "2a", 0, 0, 0.6645], ["O", "4c", 0.1883, 0.1883, 0.499], ["O", "4c", 0.1996, 0.1996, 0.173], ["O", "4c", 0.1983, 0.1983, 0.8255]], "relaxed_in": "r²SCAN", "starting_structure": "a calculated one from the Alexandria database"}, "ground_state": {"method": "r²SCAN", "program": "dft", "energy_above_hull_meV_per_atom": 21, "magnetic_order": "ferromagnetic"}, "notes_on_the_results": {"notes": ["The conductivity would be 2% higher without four-phonon scattering, and unchanged in the relaxation-time approximation.", "Our own correction for the longest sound waves, which phono3py's mesh samples poorly, gives 16% of the conductivity.", "By the fitted force constants, the lowest optical mode at Γ is 141 cm⁻¹, moving the atoms mostly perpendicular to c, with 78% of its kinetic energy on Pt and 12% on O; and the lowest mode of the waves that double the cell, at Z, is 77 cm⁻¹, moving the atoms mostly perpendicular to c, with 54% of its kinetic energy on Pt, 25% on O and 14% on Cr. A mode can be low because its atoms are heavy, so these shares needn't show which atom is held most loosely.", "A separate calculation of its harmonic spectrum, by frozen waves, found no imaginary mode at its own wavevectors."]}, "run_times": {"this_property": ["Drawing of randomly displaced supercells: 2 s on 4 vCPUs (AMD EPYC).", "r²SCAN single point, 82 runs (spin-polarised): from 34 s (54 atoms, 36 k-points) to 3.5 min (90 atoms, 4×4×4 k-mesh) on 16 vCPUs, summing to 1.7 h.", "phono3py and FourPhonon, phonon Boltzmann transport with three-phonon scattering and randomly sampled four-phonon processes, after a fit of force constants to given forces (18 atoms, 405 three-phonon q-points): 3.4 min on 16 vCPUs (AMD EPYC).", "Together these used 29 vCPU-hours."]}}